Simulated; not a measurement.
{"formula": "InTi3Se6", "space_group": "R-3", "property": "electric field gradients and quadrupole couplings", "method": {"name": "r²SCAN+rVV10", "program": "dft", "known_error": "In our tests on 74 crystals, 83 quadrupole couplings of various elements lay typically 10% from the measured ones, and within 25% four times in five, though small ones can be far off."}, "notes": ["The gradients are for atoms at rest. Vzz is the tensor's principal value of largest size. A coupling is the size of eQVzz/h, for the isotope's tabulated quadrupole moment Q (Stone, IAEA, INDC(NDS)-0833, 2021). A site's number counts its element's sites in the structure's order.", "Spin–orbit coupling is left out, which can move the gradients at and beside In. In our tests it moved some heavy elements' by next to nothing, and Bi's in Bi₂Se₃ by over half."], "caution": "Some of these results are doubtful; see the notes after them.", "structure": {"cell": {"a": 6.165, "c": 23.249}, "sites": [["In", "3a", 0, 0, 0], ["Ti", "3b", 0, 0, 0.5], ["Ti", "6c", 0, 0, 0.1678], ["Se", "18f", 0.0004, 0.3326, 0.4341]], "relaxed_in": "r²SCAN+rVV10", "starting_structure": "a calculated one from the Open Quantum Materials Database"}, "values": {"sites": {"In": {"Vzz_1e21_V_per_m2": -4.36, "asymmetry": 0.0, "Vzz_axis": "along c", "isotope": "115In", "quadrupole_coupling_size_MHz": 81.4, "highest_NQR_line_MHz": 13.6}, "Ti1": {"Vzz_1e21_V_per_m2": -2.29, "asymmetry": 0.0, "isotope": "49Ti", "quadrupole_coupling_size_MHz": 13.7, "highest_NQR_line_MHz": 2.93}, "Ti2": {"Vzz_1e21_V_per_m2": -2.53, "asymmetry": 0.0, "isotope": "49Ti", "quadrupole_coupling_size_MHz": 15.1, "highest_NQR_line_MHz": 3.24}, "Se": {"Vzz_1e21_V_per_m2": 2.74, "asymmetry": 0.16}}}, "ground_state": {"method": "r²SCAN+rVV10", "program": "dft", "energy_above_hull_meV_per_atom": 52, "magnetic_order": "none"}, "notes_on_the_results": {"notes": ["By Löwdin's projections, In's p orbital along the axis of Vzz holds 0.40 electrons, and the two across it 0.30 each on average. These counts move charge from anions to cations, so they compare only between sites with like neighbours, and to about 0.03 electron. In our tests an imbalance of under 0.2 electron followed the gradient poorly.", "At Ti1, Ti2 and Se, a coarser mesh of k-points may change the gradient by up to a quarter, or by 0.04 × 10²¹ V/m² where it is small."]}, "run_times": {"this_property": ["r²SCAN+rVV10 single point with electric field gradients, 2 runs (10 atoms): 19 s (864 k-points) and 34 s (2,000 k-points) on 16 vCPUs (AMD EPYC).", "r²SCAN+rVV10 single point (10 atoms, 320 k-points): 13 s on 16 vCPUs (AMD EPYC).", "Together these used 18 vCPU-minutes."]}}